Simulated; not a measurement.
{"material": "amorphous Zn₇₁Sn₂₂In₇ oxide", "family": "amorphous oxide semiconductors", "design": {"base": "Zn", "second": "In", "second_percent": 7, "third": "Sn", "third_percent": 22, "fourth": null, "fourth_percent": 0}, "nominal_atomic_percent": {"In": 3.1, "O": 55.65, "Sn": 9.76, "Zn": 31.49}, "method": "The learned potential PET-MAD-S 1.6 cooled 6 melts of about 99 atoms (starting temperature 2700 to 4100 K) at 60 to 91 K/ps, with its pressure corrected to DFT's, to 45% of their starting temperature, and then to 300 K in a few ps. r²SCAN+rVV10 then relaxed each glass's atoms and volume at 0 K. Springs kept the hot anions from pairing. So fast a quench leaves more disorder than a real glass has, and the composition may really crystallise or unmix. VASP then calculated the cells in r²SCAN+rVV10 at one k-point, without spin. A cell counts as relaxed if no force is over 0.15 eV/Å. A learned potential proposes how the ions follow a strain or a field, and directions in which it slides are pinned. That can leave one cell's modulus a fifth too high. The moduli are Voigt's averages, an upper bound. Neighbours are counted within 1.32 times the cation's usual distance to its three nearest anions, and their means are over the cations. The mean bond length averages each kind of bond's median. The formation energy is from the elements' crystals and molecules, whose runs had their own cutoff and k-meshes, with no correction. The electrons' responses are plain r²SCAN's. ε∞ is from our DFT code, by perturbation theory on a 3×3×3 mesh, with the cells as VASP had relaxed them. The ions' part of κ is VASP's, with Born charges from a finite field at one k-point. The spectrum is VASP's, of independent electrons on a 3×3×3 mesh, with the empty bands raised by HSE06's shift. Tauc's line is fitted where α is 30,000 to 200,000 per cm, and no gap is given where it ends well below the cells' lowest transitions. The index is at 633 nm, from our DFT code's ε∞, with that spectrum's dispersion.", "check_against_measurements": {"summary": "Against measurements on dense films and bulk glasses of oxides and oxynitrides, this method's mean error, and its root-mean-square error in a change, were: density 1% low and 5% (45 cases); Young's modulus 18% low and 21% (29 cases); index 1% high and 3% (34 cases); dielectric constant κ 3% low and 37% (76 cases); Tauc gap 13% low and 23% (31 cases, and 1 with no value). Over amorphous materials of all sorts, they were 1% high and 2% for 50 bond lengths, and 1% high and 13% for 53 coordination numbers. No formation energy or thermal conductivity was compared. Those cases had ε∞ from VASP's finite field at one k-point, so the index and κ with our DFT code's ε∞ haven't been compared with measurements.", "properties": {"density": {"bar": "met", "least_change_taken_as_resolved": "12%"}, "Young's modulus": {"bar": "missed, with an error in a change of 21% (23% among films), against a bar of 11% and 64% for predicting no change", "least_change_taken_as_resolved": "26%"}, "refractive index": {"bar": "missed, with an error in a change of 4.1% among films, against a bar of 3.5% and 19% for predicting no change", "least_change_taken_as_resolved": "7%"}, "dielectric constant κ": {"bar": "missed, with an error in a change of 37% (45% among films), against a bar of 15% and 90% for predicting no change", "least_change_taken_as_resolved": "57%"}, "mean bond length": {"bar": "missed, with an error in a change of 2.7% among films, against a bar of 2% and 22% for predicting no change", "least_change_taken_as_resolved": "4%"}, "mean coordination number": {"bar": "missed, with an error in a change of 13% (15% among films), against a bar of 10% and 69% for predicting no change", "least_change_taken_as_resolved": "17%"}}}, "density_g_per_cm3": {"mean": 5.968, "standard_error": 0.061, "cells": 6}, "youngs_modulus_gpa": {"mean": 103.21, "standard_error": 5.195, "cells": 6}, "refractive_index": {"mean": 2.153, "standard_error": 0.013, "cells": 4}, "static_dielectric_constant": {"mean": 13.654, "standard_error": 0.507, "cells": 4}, "mean_coordination": {"mean": 4.674, "standard_error": 0.042, "cells": 6}, "mean_bond_length_angstrom": {"mean": 2.023, "standard_error": 0.005, "cells": 6}, "formation_energy_ev_per_atom": {"mean": -1.621, "standard_error": 0.008, "cells": 6}, "reuss_lower_bound_on_youngs_modulus_gpa": 97.938, "neighbours": {"In": {"O": {"number": 5.667, "median_distance_angstrom": 2.156}}, "O": {"In": {"number": 0.308, "median_distance_angstrom": 2.156}, "Sn": {"number": 0.991, "median_distance_angstrom": 2.056}, "Zn": {"number": 2.429, "median_distance_angstrom": 1.992}}, "Sn": {"O": {"number": 5.655, "median_distance_angstrom": 2.056}}, "Zn": {"O": {"number": 4.277, "median_distance_angstrom": 1.992}}}, "notes_on_the_results": {"remarks": ["HSE06's highest filled and lowest empty levels at Γ, which may be a defect's, lie 2.32, 2.05, 2.16, 2.36 eV apart in the cells. It puts the six levels on each side of the gap 1.22 eV further apart, on average, than r²SCAN does.", "No Tauc gap is given, since the fitted line ends below the cells' lowest transitions.", "The cells' own indices are 2.149, 2.171, 2.173, 2.118, and those cells' mean density is 5.990 g/cm³."]}, "run_times": ["r²SCAN response to a field in our DFT code, 4 runs (97 to 104 atoms): 26 to 35 s each on one H100."]}